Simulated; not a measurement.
{"series": "Ti(C2H5)F3*, on the clean faces of conductors", "what_changes": "the face", "about": "These values are gathered from the members' own records, and the series may have further members that aren't given here. A pair of members is compared in the methods that have both. The methods disagree on it if two put it in opposite orders, each by more than any stated margin, and it's otherwise too close to tell if one is within that margin. Signs are counted likewise. A percentage is null where the mean size is within the margin. Agreement between methods doesn't show that they're right.", "quantities": [{"quantity": "the energy of Ti(solid) + 2 CH4(g) + 3 HF(g) → Ti(C2H5)F3* + 3 H2(g), in eV", "methods_and_checks": ["Plane-wave PAW DFT. rev-vdW-DF2 made the structures and vibrations, from starts that learned potentials proposed, and r²SCAN+rVV10, optB88-vdW and RPBE are single points on those structures. optB88-vdW is close kin to rev-vdW-DF2, so their agreement shows little, and RPBE has no dispersion, so it binds large fragments too weakly. A star marks what is adsorbed. Each fragment is alone in its cell on a clean face, where a film that grows is crowded and rough. Energies are electronic, with no zero-point energy unless they say so. Against 9 binding energies of H, O and small molecules on Ru, Rh and Ir, derived from measurements, the mean absolute error was 0.33 eV (29% of the mean size) in rev-vdW-DF2, 0.49 (43%) in r²SCAN+rVV10, 0.33 (29%) in optB88-vdW and 0.29 (25%) in RPBE. In rev-vdW-DF2, all of them were too strong. RPBE's error is mostly that of NH₃ and two alkanes, which it binds too weakly or not at all. In rev-vdW-DF2, 7 differences between them of over 0.2 eV (0.61 on average) were 25% off, and 100% had the right sign. So rev-vdW-DF2 missed our pass mark (0.2 eV and 25%, with differences under 50% off and 85% right in sign). Trends between faces are barely tested. No measured case had a halogen, a precursor or a large ligand, or was on Mo or a compound. In all 26 whole reactions that were checked against tabulated enthalpies (of metal halides, carbonyls and RuO₄), all four methods put the way from the gaseous precursor to the film too far uphill, by a mean 1.6 to 1.9 eV a molecule (47% to 57% of the mean size). Their spread doesn't show this error, and how it's shared among the steps is unknown."], "members": [{"member": "Al₃Ti(110)", "rev-vdW-DF2": -5.1, "r²SCAN+rVV10": -5.49, "optB88-vdW": -5.46, "RPBE": -3.61}, {"member": "γ-TiAl(110)", "rev-vdW-DF2": -5.28, "r²SCAN+rVV10": -5.76, "optB88-vdW": -5.65, "RPBE": -3.9}], "agreement": {"margin": 0.05, "all methods but RPBE": {"on_each_member's_sign": {"agree": 2, "disagree": 0}, "on_each_pair's_order": {"agree": 1, "disagree": 0}}, "all methods": {"on_each_member's_sign": {"agree": 2, "disagree": 0}, "on_each_pair's_order": {"agree": 1, "disagree": 0}}, "r²SCAN+rVV10 against rev-vdW-DF2": {"on_each_member's_sign": {"agree": 2, "disagree": 0}, "on_each_pair's_order": {"agree": 1, "disagree": 0}, "mean_difference": -0.435, "mean_absolute_difference_as_percent_of_the_mean_size": 8.4, "mean_absolute_difference_in_changes_between_members_as_percent_of_their_mean_size": 50.0}, "optB88-vdW against rev-vdW-DF2": {"on_each_member's_sign": {"agree": 2, "disagree": 0}, "on_each_pair's_order": {"agree": 1, "disagree": 0}, "mean_difference": -0.365, "mean_absolute_difference_as_percent_of_the_mean_size": 7.0, "mean_absolute_difference_in_changes_between_members_as_percent_of_their_mean_size": 5.6}, "RPBE against rev-vdW-DF2": {"on_each_member's_sign": {"agree": 2, "disagree": 0}, "on_each_pair's_order": {"agree": 1, "disagree": 0}, "mean_difference": 1.44, "mean_absolute_difference_as_percent_of_the_mean_size": 27.6, "mean_absolute_difference_in_changes_between_members_as_percent_of_their_mean_size": 61.1}}}]}